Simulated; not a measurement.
{"formula": "Y4PtPSe2", "space_group": "P2/m", "property": "orbital make-up of the electronic states", "method": {"name": "r²SCAN, with Löwdin's projections of the states", "program": "our DFT code", "known_error": "In our tests on 61 crystals, our DFT code and VASP agreed within 0.05 eV on a centre and 1 point on a share nine times in ten, but another choice of orbitals often changes a share by 10 to 60% of itself, and typically moves a centre by 0.1 eV, or by 0.3 for an early metal's d and 0.7 for a metal's p."}, "notes": ["Our DFT code projects the states on free atoms' orbitals, made orthogonal by Löwdin's method, and our own script averages over energy, so counts and shares are approximate.", "A shell's centre is the mean energy of the middle 80% of its filled states, over all its element's atoms, and its marks are the means around their 10% and 90% points. Its count includes its share of the bonds, so a formally empty shell has one too.", "Energies are from the Fermi level, and states are counted down to −12 eV, or −17 for Y 4d, P 3p and Se 4p. A shell may have gaps between its marks, so its centre is a mean and needn't be a level. Weight in a distant band can pull a mark far out, and the centre too.", "Densities of states are of both spins, and are converged to about 5%, except beside narrow peaks and in dips. Those at the Fermi level are averaged over about 0.1 eV, so beside a steep edge they take in its tail.", "The rest of the states lies in shells that aren't named, such as most elements' outer s, or in no orbital, as between the atoms. Most metals' empty p shells aren't projected on, so their neighbours' counts and shares take in part of that weight.", "The d shell of Y is wide enough to take in part of the neighbours' states, so its weight in the filled states and at the Fermi level can be too high.", "These states are calculated without spin–orbit coupling, which would split Pt 5d and Se 4p."], "values": {"filled_shells": {"Y 4d": {"electrons_per_atom": 2.0, "centre_eV": -3.15, "lower_mark_eV": null, "upper_mark_eV": -0.2}, "Pt 5d": {"electrons_per_atom": 9.0, "centre_eV": -3.69, "lower_mark_eV": -4.3, "upper_mark_eV": -3.0}, "P 3p": {"electrons_per_atom": 4.0, "centre_eV": -3.07, "lower_mark_eV": -4.5, "upper_mark_eV": -2.4}, "Se 4p": {"electrons_per_atom": 4.7, "centre_eV": -4.43, "lower_mark_eV": -5.5, "upper_mark_eV": -3.1}}, "states_at_the_fermi_level_per_eV_per_atom": 0.63, "mean_states_per_eV_per_atom_in_ranges_from_the_fermi_level": {"−1.5 to 0 eV": 0.25, "−0.3 to 0 eV": 0.7, "0 to 0.3 eV": 0.53, "0 to 1.5 eV": 0.48}, "shares_at_the_fermi_level_percent": {"Y 4d": 77, "Pt 5d": 3, "Se 4p": 3, "P 3p": 2, "the rest": 15}, "states_at_the_fermi_level_per_eV_per_atom_of_its_element": {"Y 4d": 0.96, "Pt 5d": 0.16, "P 3p": 0.1, "Se 4p": 0.072}}, "structure": {"cell": {"a": 7.07, "b": 4.029, "c": 7.147, "beta": 109.09}, "sites": [["Y", "2m", 0.2581, 0, 0.7673], ["Y", "2n", 0.2425, 0.5, 0.2309], ["Pt", "1a", 0, 0, 0], ["P", "1e", 0.5, 0.5, 0], ["Se", "1f", 0, 0.5, 0.5], ["Se", "1g", 0.5, 0, 0.5]], "relaxed_in": "r²SCAN", "starting_structure": "a calculated one from the Alexandria database"}, "ground_state": {"method": "r²SCAN", "program": "our DFT code", "energy_above_hull_meV_per_atom": 69, "magnetic_order": "none"}, "notes_on_the_results": {"notes": ["Part of Y 4d lies far down, among the s bands, which pull its lower mark down to −8.1 eV, so that isn't given as a value.", "Within 1.5 eV of the Fermi level the density of states, per eV and atom and averaged over about 0.1 eV, is highest (0.73) at −0.20 eV. It stays above half of that from −0.47 to +0.68 eV. Unaveraged, it is under 0.002, as in a gap or a very light band, from about −1.97 to −1.02 eV."]}, "run_times": {"this_property": ["Our DFT code, r²SCAN single point with density of states (8 atoms, 324 k-points, 1,600-point k-mesh for the density of states): 32 s on 16 vCPUs (AMD EPYC)."]}}